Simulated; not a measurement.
{"material": "amorphous Si₀.₈Sc₀.₂O₁.₉ on 4H-SiC", "family": "amorphous insulators on GaN and silicon carbide", "design": {"channel": "4H-SiC", "host": "Si", "guest": "Sc", "share": 0.2, "nitrogen": 0}, "what": "one cell of amorphous Si₀.₈Sc₀.₂O₁.₉", "formula": "Sc8O76Si32", "method": "Quenched from the melt with the learned potential PET-MAD, which also gave the vibrations, and relaxed with its cell in r²SCAN (our DFT code). The gap with vibrations is from one snapshot, so its difference from the gap at rest is noisy. A gap is at Γ. It passes over one filled level for every 20 anions, and up to as many empty ones that are spread over fewer than ten atoms. The optical permittivity is from r²SCAN in VASP.", "check_against_measurements": {"summary": "Barriers for holes were compared with 18 photoemission values from three groups, mostly of simple oxides on GaN. A change of insulator within one group's values was 0.63 eV off, against 1.03 eV for predicting no change, but among the metal oxides alone it was hardly better than predicting no change. Barriers for electrons failed the same check (1.6 eV off, no better than no change), and oxynitrides, the interface's own dipole and the other properties are unchecked.", "properties": {"barrier for holes": {"bar": "missed, with an error in a change of 0.63 eV, where 0.5 was allowed and predicting no change gives 1.03", "least_change_taken_as_resolved": "0.65 eV"}}, "failed": {"barrier for electrons": "an error in a change of 1.63 eV, against a bar of 0.50 and 1.60 for predicting no change"}}, "known_limit": "Against 12 measured cases on GaN and SiC, ten of this method's conduction edges were within about 0.8 eV, as often high as low. MgO's was about 3 eV too low, and that of an oxide of Al and Ti 1.5 eV too high. So a change in the barrier for electrons between insulators was no better than predicting none.", "caveats": ["By our own rule, a cell is partly crystallised if its cations' strongest Bragg peak is over half a perfect crystal's. Glassy ones have 0.15 to 0.4 of it, and some lie between.", "The hybrid's gaps of these glasses can miss those of real films by about 2 eV either way. Silica's is 9.9 eV against a measured 8.9 (Afanas'ev and Stesmans, 2000), and MgO's barriers on GaN are 2.3 eV for holes and 0.1 for electrons, against a measured 1.2 and 2.8 (Supardan and colleagues, 2019)."], "quench_ps": 13.8, "partly_crystallised": false, "density_g_cm3": 2.353, "optical_permittivity_zz": 2.332, "gap_ev": {"r2scan": 5.102, "hse06": 6.317, "dielectric_dependent_pbe0": 8.758, "dielectric_dependent_pbe0_with_vibrations": 8.776}, "cations": {"Sc": {"anions_around": 4.875, "median_bond_angstrom": 2.055}, "Si": {"anions_around": 4.0, "median_bond_angstrom": 1.621}}, "largest_force_left_ev_angstrom": 0.044, "structure_from_learned_potential": {"lattice_angstrom": [[12.167, 0.0, 0.0], [0.0, 12.167, 0.0], [0.0, 0.0, 12.167]], "sites_fractional": [["O", 0.029, 0.5651, 0.8445], ["O", 0.0659, 0.3781, 0.941], ["O", 0.7854, 0.3055, 0.7493], ["O", 0.9858, 0.4351, 0.5954], ["Si", 0.1123, 0.3968, 0.6027], ["O", 0.518, 0.2031, 0.4346], ["O", 0.1887, 0.9342, 0.611], ["Si", 0.1809, 0.9024, 0.1693], ["Si", 0.7993, 0.4971, 0.0217], ["Si", 0.6582, 0.8763, 0.1425], ["O", 0.3397, 0.8625, 0.4776], ["Sc", 0.9129, 0.6647, 0.8703], ["Si", 0.1286, 0.7236, 0.3184], ["O", 0.5928, 0.0075, 0.7801], ["Si", 0.0152, 0.0263, 0.3285], ["O", 0.4903, 0.6723, 0.6281], ["Si", 0.7442, 0.4313, 0.7812], ["Si", 0.5024, 0.6914, 0.234], ["Si", 0.1155, 0.2067, 0.1992], ["Si", 0.8601, 0.4622, 0.5699], ["O", 0.7872, 0.5008, 0.6763], ["O", 0.805, 0.3463, 0.5302], ["O", 0.8849, 0.4074, 0.0707], ["O", 0.8844, 0.9996, 0.3133], ["Si", 0.8814, 0.8064, 0.6378], ["Si", 0.1141, 0.4674, 0.8518], ["O", 0.2855, 0.9883, 0.1703], ["O", 0.8556, 0.5551, 0.4774], ["O", 0.3343, 0.6195, 0.4994], ["O", 0.9858, 0.0075, 0.9606], ["O", 0.3331, 0.5456, 0.7061], ["Sc", 0.2762, 0.1992, 0.615], ["O", 0.0395, 0.1536, 0.2957], ["O", 0.1818, 0.4743, 0.5173], ["O", 0.8232, 0.9145, 0.6844], ["O", 0.1226, 0.7927, 0.4353], ["Si", 0.544, 0.9545, 0.6703], ["Si", 0.9892, 0.3303, 0.0356], ["O", 0.048, 0.9934, 0.4529], ["O", 0.4244, 0.7899, 0.2822], ["O", 0.7803, 0.6809, 0.3249], ["O", 0.7924, 0.1406, 0.6121], ["O", 0.011, 0.8383, 0.6164], ["O", 0.145, 0.1286, 0.0903], ["O", 0.4692, 0.9922, 0.3675], ["Si", 0.2736, 0.1162, 0.1341], ["O", 0.4614, 0.6233, 0.1297], ["O", 0.9368, 0.217, 0.991], ["O", 0.1447, 0.882, 0.0446], ["O", 0.6115, 0.8417, 0.6466], ["O", 0.3472, 0.4637, 0.3598], ["O", 0.2087, 0.7906, 0.2338], ["Si", 0.3467, 0.4996, 0.831], ["Si", 0.0623, 0.8984, 0.941], ["O", 0.4836, 0.3498, 0.0448], ["O", 0.0204, 0.0588, 0.7098], ["Si", 0.8079, 0.9862, 0.2077], ["O", 0.0109, 0.7097, 0.2604], ["O", 0.2892, 0.7528, 0.6588], ["O", 0.5477, 0.0376, 0.5657], ["O", 0.5437, 0.805, 0.4525], ["Sc", 0.5096, 0.3055, 0.7672], ["Si", 0.4816, 0.4726, 0.3537], ["O", 0.9834, 0.7955, 0.9294], ["Sc", 0.8601, 0.0563, 0.7302], ["O", 0.078, 0.9538, 0.2379], ["O", 0.8027, 0.8599, 0.1485], ["O", 0.3812, 0.3716, 0.8252], ["O", 0.8703, 0.709, 0.7245], ["O", 0.6161, 0.4221, 0.8099], ["O", 0.4211, 0.2914, 0.6153], ["O", 0.1435, 0.274, 0.5692], ["O", 0.3422, 0.0987, 0.5086], ["O", 0.6743, 0.6572, 0.5246], ["Si", 0.7558, 0.2636, 0.6221], ["Si", 0.258, 0.5368, 0.4296], ["Si", 0.3146, 0.8724, 0.6079], ["Si", 0.4425, 0.8633, 0.3915], ["O", 0.8037, 0.4935, 0.8866], ["O", 0.5124, 0.186, 0.8882], ["Sc", 0.617, 0.328, 0.1481], ["Si", 0.8916, 0.0932, 0.9911], ["O", 0.1833, 0.6056, 0.3442], ["Sc", 0.6296, 0.0514, 0.9268], ["O", 0.6757, 0.9812, 0.2293], ["Si", 0.5819, 0.7423, 0.5633], ["O", 0.8421, 0.0738, 0.1146], ["O", 0.5283, 0.4213, 0.4696], ["O", 0.2363, 0.1012, 0.7371], ["Sc", 0.8673, 0.706, 0.1967], ["Si", 0.7884, 0.6683, 0.4558], ["O", 0.438, 0.5698, 0.8957], ["Si", 0.5202, 0.3012, 0.5254], ["O", 0.8381, 0.6209, 0.0496], ["O", 0.6104, 0.7628, 0.1889], ["O", 0.6771, 0.4642, 0.0668], ["O", 0.141, 0.4109, 0.7334], ["O", 0.5915, 0.1772, 0.0784], ["O", 0.6199, 0.9202, 0.026], ["O", 0.8459, 0.7746, 0.5116], ["Si", 0.0865, 0.8855, 0.5217], ["O", 0.1401, 0.9256, 0.8346], ["O", 0.5353, 0.3948, 0.2603], ["O", 0.2471, 0.2055, 0.235], ["Si", 0.4803, 0.2191, 0.0131], ["Si", 0.3613, 0.6448, 0.6262], ["Sc", 0.5093, 0.5181, 0.0219], ["O", 0.2317, 0.5093, 0.8977], ["O", 0.6206, 0.2825, 0.6156], ["O", 0.7941, 0.0814, 0.8992], ["Si", 0.4661, 0.0821, 0.4681], ["O", 0.3706, 0.156, 0.0544], ["O", 0.5224, 0.5992, 0.3312], ["O", 0.4104, 0.9272, 0.6799], ["O", 0.0555, 0.3144, 0.1517], ["Si", 0.1399, 0.014, 0.7352]]}, "structure_after_r2scan": {"lattice_angstrom": [[12.374, 0.1, 0.573], [0.1, 12.222, 0.012], [0.573, 0.012, 11.571]], "sites_fractional": [["O", 0.035, 0.5715, 0.809], ["O", 0.0317, 0.3913, 0.9361], ["O", 0.7606, 0.3195, 0.7522], ["O", 0.9872, 0.4246, 0.5809], ["Si", 0.112, 0.3846, 0.5863], ["O", 0.5163, 0.2036, 0.4394], ["O", 0.1855, 0.93, 0.612], ["Si", 0.1931, 0.9111, 0.168], ["Si", 0.7955, 0.4972, 0.0229], ["Si", 0.6735, 0.8661, 0.1449], ["O", 0.3508, 0.858, 0.4778], ["Sc", 0.9248, 0.664, 0.8805], ["Si", 0.1477, 0.7251, 0.3096], ["O", 0.5745, 0.9993, 0.7936], ["Si", 0.0054, 0.0179, 0.3364], ["O", 0.4866, 0.6652, 0.6061], ["Si", 0.7403, 0.4511, 0.7802], ["Si", 0.52, 0.6848, 0.2227], ["Si", 0.0939, 0.2083, 0.2008], ["Si", 0.8668, 0.4582, 0.5523], ["O", 0.7924, 0.5101, 0.6641], ["O", 0.8081, 0.345, 0.5212], ["O", 0.8455, 0.3814, 0.0715], ["O", 0.8801, 0.984, 0.3234], ["Si", 0.8807, 0.8016, 0.6445], ["Si", 0.103, 0.4663, 0.8397], ["O", 0.2846, 0.0057, 0.1718], ["O", 0.8629, 0.545, 0.4494], ["O", 0.3266, 0.6156, 0.4921], ["O", 0.9775, 0.991, 0.9855], ["O", 0.3312, 0.5407, 0.7055], ["Sc", 0.2683, 0.2001, 0.6322], ["O", 0.0173, 0.1463, 0.3015], ["O", 0.1852, 0.4614, 0.4965], ["O", 0.8155, 0.915, 0.6623], ["O", 0.1336, 0.7874, 0.4369], ["Si", 0.5307, 0.949, 0.6801], ["Si", 0.965, 0.3209, 0.0332], ["O", 0.0375, 0.9833, 0.464], ["O", 0.4456, 0.7918, 0.27], ["O", 0.8105, 0.6982, 0.3096], ["O", 0.7798, 0.1469, 0.6162], ["O", 0.0115, 0.8282, 0.6329], ["O", 0.1456, 0.1374, 0.0849], ["O", 0.4733, 0.997, 0.3633], ["Si", 0.2656, 0.1332, 0.1387], ["O", 0.4791, 0.6176, 0.1192], ["O", 0.9374, 0.2042, 0.98], ["O", 0.1618, 0.8902, 0.0391], ["O", 0.596, 0.834, 0.6519], ["O", 0.363, 0.4635, 0.3387], ["O", 0.2317, 0.8009, 0.2283], ["Si", 0.3322, 0.5191, 0.8442], ["Si", 0.0613, 0.8873, 0.9603], ["O", 0.5002, 0.3586, 0.0525], ["O", 0.0101, 0.0518, 0.7136], ["Si", 0.8046, 0.9802, 0.2191], ["O", 0.0377, 0.7158, 0.249], ["O", 0.2878, 0.7488, 0.6658], ["O", 0.5434, 0.033, 0.5699], ["O", 0.5582, 0.8122, 0.4403], ["Sc", 0.5117, 0.3281, 0.7764], ["Si", 0.4932, 0.4719, 0.3511], ["O", 0.9924, 0.7766, 0.9824], ["Sc", 0.8522, 0.0513, 0.7199], ["O", 0.0807, 0.9509, 0.2409], ["O", 0.815, 0.8647, 0.1375], ["O", 0.3966, 0.4041, 0.8644], ["O", 0.8543, 0.7254, 0.7556], ["O", 0.6122, 0.4608, 0.8227], ["O", 0.4151, 0.2896, 0.6387], ["O", 0.1458, 0.2607, 0.5571], ["O", 0.3434, 0.0982, 0.5238], ["O", 0.6863, 0.6646, 0.5148], ["Si", 0.7459, 0.2705, 0.621], ["Si", 0.2664, 0.5332, 0.4126], ["Si", 0.3125, 0.8692, 0.6139], ["Si", 0.4566, 0.8661, 0.3832], ["O", 0.8124, 0.4984, 0.8805], ["O", 0.5175, 0.2023, 0.8844], ["Sc", 0.6386, 0.3349, 0.1346], ["Si", 0.8853, 0.0844, 0.9966], ["O", 0.2001, 0.6051, 0.3256], ["Sc", 0.6273, 0.0505, 0.9351], ["O", 0.676, 0.9594, 0.25], ["Si", 0.5839, 0.7423, 0.5534], ["O", 0.8272, 0.082, 0.1301], ["O", 0.5098, 0.4252, 0.4817], ["O", 0.2137, 0.096, 0.7532], ["Sc", 0.9078, 0.7194, 0.1712], ["Si", 0.8061, 0.6667, 0.4434], ["O", 0.4016, 0.6061, 0.9055], ["Si", 0.5108, 0.3024, 0.5323], ["O", 0.8612, 0.6043, 0.0526], ["O", 0.635, 0.745, 0.1769], ["O", 0.6692, 0.486, 0.0617], ["O", 0.1395, 0.3963, 0.7224], ["O", 0.5931, 0.1768, 0.0749], ["O", 0.6319, 0.92, 0.0325], ["O", 0.8718, 0.7507, 0.5168], ["Si", 0.0875, 0.8778, 0.5283], ["O", 0.1182, 0.9052, 0.83], ["O", 0.5678, 0.387, 0.2718], ["O", 0.2171, 0.2187, 0.2437], ["Si", 0.4865, 0.231, 0.0205], ["Si", 0.3588, 0.6414, 0.6195], ["Sc", 0.507, 0.5208, 0.986], ["O", 0.209, 0.5018, 0.9001], ["O", 0.6143, 0.2943, 0.6136], ["O", 0.7962, 0.0705, 0.9018], ["Si", 0.4671, 0.0813, 0.4733], ["O", 0.3714, 0.1789, 0.066], ["O", 0.5333, 0.5974, 0.3295], ["O", 0.3973, 0.9254, 0.691], ["O", 0.0248, 0.3089, 0.1521], ["Si", 0.1256, 0.0061, 0.7393]]}, "run_times": ["r²SCAN and HSE06 on the channel's crystal in our DFT code (8 atoms): 8 s on 16 vCPUs (Intel Xeon).", "melt, quench and vibrations of the glass with PET-MAD, 6 runs (116 atoms): 1,742 to 3,213 s each on 4 vCPUs (AMD EPYC, Intel Xeon).", "r²SCAN relaxation of the glass in our DFT code, 6 runs (116 atoms): 104 to 599 s each on 16 vCPUs (AMD EPYC, Intel Xeon).", "levels of the glass in our DFT code, once with HSE06 and twice with dielectric-dependent PBE0, 6 runs (116 atoms): 260 to 508 s each on 16 vCPUs (AMD EPYC, Intel Xeon).", "melt and quench of the insulator on the channel with PET-MAD, 10 runs (296 atoms): 792 to 1,860 s each on 16 vCPUs (AMD EPYC, Intel Xeon).", "r²SCAN relaxation of the stack in our DFT code, 10 runs (392 atoms): 234 to 524 s each on 16 vCPUs (AMD EPYC, Intel Xeon)."]}